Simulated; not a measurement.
{"formula": "NiPdCuSb", "space_group": "F-43m", "property": "Mössbauer parameters", "of": {"nucleus": "121Sb"}, "method": {"name": "r²SCAN", "program": "dft", "known_error": "In our tests its isomer shifts missed 16 measured ones by 0.5 mm/s on average, and its quadrupole couplings missed 83 measured ones of various elements, three of them Sb's, by 10% in the median."}, "notes": ["The parameters are for atoms at rest. Velocities are for the γ ray of 37.13 keV.", "The isomer shift is against InSb, from the density at the nucleus by a straight line that is fitted to the measured shifts of 16 sites. In our tests that line put InSb itself at +0.47 mm/s, and not at zero. How well it ranks similar crystals hasn't been tested.", "The values leave out spin–orbit coupling."], "structure": {"cell": {"a": 6.137}, "sites": [["Ni", "4a", 0, 0, 0], ["Pd", "4b", 0.5, 0.5, 0.5], ["Cu", "4c", 0.25, 0.25, 0.25], ["Sb", "4d", 0.75, 0.75, 0.75]], "relaxed_in": "r²SCAN", "starting_structure": "a calculated one from the Alexandria database"}, "values": {"sites": {"Sb": {"isomer_shift_mm_per_s": 2.6, "quadrupole_coupling_mm_per_s": 0}}}, "ground_state": {"method": "r²SCAN", "program": "dft", "energy_above_hull_meV_per_atom": 115, "magnetic_order": "none"}, "notes_on_the_results": {"notes": ["By Löwdin's projections, Sb's valence shell holds 1.56 s and 3.70 p electrons. These counts move charge from anions to cations, so they compare only between sites with like neighbours, and to about 0.03 electron. In a few test crystals an s electron was worth about −19 mm/s of shift, and a p electron +1."]}, "run_times": {"this_property": ["r²SCAN single point with electric field gradients, 2 runs (4 atoms): 20 s (19×19×19 k-mesh) and 40 s (26×26×26 k-mesh) on 4 vCPUs (AMD EPYC).", "r²SCAN single point (4 atoms, 15×15×15 k-mesh): 16 s on 4 vCPUs (Intel Xeon).", "Together these used 5.1 vCPU-minutes."]}}